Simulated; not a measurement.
{"formula": "NaBa2ReO6", "space_group": "Fm-3m", "property": "Seebeck coefficient against doping and temperature", "of": {"carriers": "electrons"}, "method": {"name": "Boltzmann equation at a constant relaxation time, on HSE06's bands with spin–orbit coupling, as our own script fitted them to its levels and r²SCAN's", "program": "The DFT code and BoltzTraP2 26.3.1", "known_error": "In our only tests with gaps over 1 eV in r²SCAN, on three oxides and TiCoSb, whose gaps reach 2.2 eV, it fell short of all 14 measured coefficients, typically by a third."}, "notes": ["BoltzTraP2 interpolated the bands from 54 k-points that symmetry leaves distinct, and misses further points near the edges by about 1 meV.", "Each mass is that of one parabolic band with as many electrons and the same conductivity or Seebeck coefficient.", "While one sign of carrier conducts, the coefficient depends on how the relaxation time changes with energy, and not on its length. The second set of values has scattering in proportion to the density of states, which in doped crystals missed measurements by more, nearly always falling short, and sometimes had the wrong sign.", "The highest power factor is sought among the dopings of 10¹⁷ to 10²¹ per cm³ that give the coefficient the carriers' own sign, and leave the Fermi level within 0.5 eV of the gap.", "Doping only moves the Fermi level in the static crystal's bands, which is crude at 10²¹ per cm³. Phonon drag and polarons are left out, and whether the crystal can be so doped or so heated isn't calculated.", "The remaining notes are on the crystal's structure and ground state.", "The gap in r²SCAN is typically 20 to 30% too narrow, by our tests."], "values": {"net_doping_per_cm3": [1e+18, 1e+19, 1e+20, 1e+21], "seebeck_coefficient_microvolt_per_K": {"300 K": [-601, -404, -213, -70], "600 K": [-691, -493, -297, -120], "900 K": [-736, -537, -340, -149]}, "seebeck_coefficient_with_scattering_by_density_of_states_microvolt_per_K": {"300 K": [-547, -350, -165, -36], "600 K": [-636, -438, -243, -72], "900 K": [-683, -485, -288, -100]}, "conductivity_over_relaxation_time_1e18_per_ohm_m_s": {"300 K": [0.025, 0.25, 2.5, 22], "600 K": [0.023, 0.23, 2.2, 20], "900 K": [0.019, 0.19, 1.9, 17]}, "fermi_level_above_the_conduction_band_bottom_eV": {"300 K": [-0.12, -0.06, 0.01, 0.14], "600 K": [-0.29, -0.17, -0.05, 0.12], "900 K": [-0.49, -0.31, -0.13, 0.08]}, "conductivity_mass_in_electron_masses": {"300 K": [1.1, 1.1, 1.1, 1.3], "600 K": [1.2, 1.2, 1.3, 1.4], "900 K": [1.5, 1.5, 1.5, 1.7]}, "seebeck_mass_in_electron_masses": {"300 K": [2.3, 2.3, 2.3, 2.4], "600 K": [2.3, 2.3, 2.3, 2.2], "900 K": [2.2, 2.2, 2.2, 2.0]}, "highest_power_factor_over_relaxation_time_1e10_W_per_m_K2_s": {"300 K": 13, "600 K": 30, "900 K": 38}, "doping_at_that_power_factor_per_cm3": {"300 K": 3e+20, "600 K": 6e+20, "900 K": 7e+20}, "seebeck_coefficient_at_that_power_factor_microvolt_per_K": {"300 K": -138, "600 K": -157, "900 K": -180}, "gap_of_these_bands_eV": 3.28}, "structure": {"cell": {"a": 8.296}, "sites": [["Na", "4a", 0, 0, 0], ["Ba", "8c", 0.25, 0.25, 0.25], ["Re", "4b", 0.5, 0.5, 0.5], ["O", "24e", 0.274, 0, 0]], "relaxed_in": "r²SCAN", "starting_structure": "a measured one from the Crystallography Open Database"}, "ground_state": {"method": "r²SCAN", "program": "dft", "energy_above_hull_meV_per_atom": 0, "magnetic_order": "none"}, "notes_on_the_results": {"notes": ["The bands are r²SCAN's, corrected by a fit to HSE06's own levels at 52 k-points. Near the edges the fit misses a point that is left out of it by about 2 meV, on average.", "The bands have a gap of 3.28 eV, against a gap of 2.33 eV in r²SCAN with spin–orbit coupling.", "Within 0.3 eV of their bottom, the conduction bands have minima at X (3 valleys). Valleys with a barrier of under 15 meV between them count as one."]}, "run_times": {"this_property": ["r²SCAN+SOC single point with band energies, 3 runs (10 atoms, 4×4×4 k-mesh): from 9 s (bands at 4 k-points) to 20 s (bands at 20 k-points) on 4 vCPUs (AMD EPYC), summing to 39 s.", "r²SCAN+SOC single point with band energies (10 atoms, 4×4×4 k-mesh, bands at 62 k-points): 16 s on 16 vCPUs (AMD EPYC).", "Gaussian-process model of a hybrid's correction to the bands, 3 runs: 1 to 2 s each on 4 vCPUs (AMD EPYC), summing to 4 s.", "HSE06+SOC single point with band energies, 2 runs (10 atoms, 3×3×3 k-mesh, light settings): 36 s (bands at 20 k-points) and 55 s (bands at 28 k-points) on 16 vCPUs (AMD EPYC).", "BoltzTraP2, band interpolation and Boltzmann transport (10 atoms, 12 bands, 54 irreducible k-points): 7 s on 4 vCPUs (AMD EPYC).", "BoltzTraP2, band interpolation and search for valleys (10 atoms, 12 bands, 54 irreducible k-points): 3 s on 4 vCPUs (AMD EPYC).", "Together these used 32 vCPU-minutes."]}}